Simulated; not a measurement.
{"formula": "MgFeO3", "space_group": "R-3", "property": "relaxed structure and formation energy", "method": {"name": "r²SCAN+U (U = 2.5 eV on Fe)", "program": "dft", "known_error": "On oxides and halides with a U in our tests, it missed measured formation enthalpies by 0.03 eV per atom and volumes by 1% on average. Its competing phases and elements may have used one too. Put on one zero, their energies agreed within 0.13 meV per atom in nine of ten, but about one magnetic run in fifty ended in another state."}, "notes": ["A learned potential took the relaxation's first steps, and DFT finished it. No distortion of lower symmetry was looked for, except any that an order of spins or orbitals brings, so the crystal may be unstable against one.", "The hull is built from a list of measured and predicted phases of these elements, in the same method. Most of those were relaxed by a learned potential and then loosely by DFT, which in a few left the potential's cell as it was.", "The energies of the metals with a U, and of O₂, F₂ and Cl₂, each have a shift that is fitted to measured formation enthalpies.", "The formation energy is relative to hcp Mg, Fe's fitted energy and O₂'s fitted energy.", "The relaxed crystal is itself among the listed phases, one from the Materials Project.", "Its gap is called direct or indirect in the zone of the magnetic cell, which is 4 times as large as the crystal's primitive cell and folds its bands.", "In our tests on oxides, the gap in r²SCAN with a U missed measured ones by 0.5 eV on average, and was about as often too wide as too narrow.", "r²SCAN+U can choose the wrong magnetic order, or give one to a crystal that really has none."], "structure": {"cell": {"a": 5.021, "c": 13.714}, "sites": [["Mg", "6c", 0, 0, 0.142], ["Fe", "6c", 0, 0, 0.3482], ["O", "18f", 0.0202, 0.3753, 0.921]], "relaxed_in": "r²SCAN+U (U = 2.5 eV on Fe)", "before_relaxation": {"source": "a calculated one from the Open Quantum Materials Database", "space_group": "R-3", "cell": {"a": 5.016, "c": 13.682}, "sites": [["Mg", "6c", 0, 0, 0.1418], ["Fe", "6c", 0, 0, 0.3478], ["O", "18f", 0.0206, 0.3765, 0.9195]]}}, "values": {"formation_energy_eV_per_atom": -1.982, "energy_above_hull_meV_per_atom": 105, "band_gap_eV": 0.66, "gap_is_direct": false, "least_direct_gap_eV": 0.67, "density_g_per_cm3": 4.26, "volume_Å3_per_atom": 9.98, "magnetic_order": "antiferromagnetic", "kind_of_order_is_decided_in_this_method": true, "net_moment_μB_per_formula_unit": 0.0, "dimensions_of_bonding": 3, "is_polar": false, "nearest_neighbours_Å": {"Fe–O": 1.9, "Mg–O": 2.03}, "neighbours": {"Mg": "6 O (3 at 2.03 and 3 at 2.16 Å) [MgO₆ octahedron, angles 75 to 103°]", "Fe": "6 O (3 at 1.90 and 3 at 1.99 Å) [FeO₆ octahedron, angles 82 to 100°]", "O": "2 Fe at 1.90 and 1.99 Å and 2 Mg at 2.03 and 2.16 Å"}, "shortest_distances_of_other_pairs_Å": {"Mg–Fe": 2.83, "Fe–Fe": 2.93, "Mg–Mg": 2.98}, "lowest_mixture_of_other_formulas": [{"formula": "MgFe2O4", "space_group": "P4_122", "share_of_atoms": 0.7, "formation_energy_eV_per_atom": -2.111, "structure_is_from": "the Materials Project"}, {"formula": "MgO", "space_group": "Fm-3m", "share_of_atoms": 0.2, "formation_energy_eV_per_atom": -3.047, "structure_is_from": "the Materials Project"}, {"formula": "O2", "share_of_atoms": 0.1}], "energy_above_that_mixture_meV_per_atom": 105}, "notes_on_the_results": {"notes": ["Through its 6 O, Mg shares a face with 1 Fe, edges with 3 Mg, and corners with 9 Fe. Through its 6 O, Fe shares a face with 1 Mg, edges with 3 Fe, and corners with 9 Mg.", "Another structure of this formula, one from the Materials Project in space group P-1, lies 10 meV per atom below the crystal. That structure has a formation energy of −1.992 eV per atom and 10.0 Å³ per atom, and is listed with 10 atoms in its primitive cell. On its own mesh of k-points, that structure's gap is 1.1 eV in r²SCAN+U (a full calculation may find another magnetic order, and a gap that differs by about 1 eV).", "In its magnetic order, a distortion shifts atoms by up to 0.07 Å, which is averaged out in the structure that is given. Before that averaging, half of Fe has 6 O (3 at 1.86 and 3 at 1.93 Å) and half has 6 O (3 at 1.94 and 3 at 2.06 Å).", "Occupations of the d shells' natural orbitals, out of 1 for each spin, with U = 2.5 eV on Fe: half of Fe, majority 1.00, 0.99 × 2, 0.74 × 2 and minority 0.40 × 2, 0.19, 0.18 × 2; half of Fe, majority 1.00 × 3, 0.98 × 2 and minority 0.27 × 2, 0.09 × 3."]}, "run_times": {"relaxation_and_ground_state": ["The learned potential PET-OMat, first guess at the structure, which DFT may not use (10 atoms): 9 s on 4 vCPUs (AMD EPYC).", "r²SCAN+U single point, 11 runs (10 atoms, spin-polarised): from 9 s to 33 s (both of those: 98 k-points) on 4 vCPUs (AMD EPYC), summing to 3.3 min.", "r²SCAN+U single point, 14 runs (spin-polarised): from 8 s (20 atoms, 196 k-points, light settings) to 59 s (40 atoms, 256 k-points) on 16 vCPUs (AMD EPYC), summing to 5.2 min.", "r²SCAN+U search for the lowest filling of the orbitals, 2 runs (10 atoms, 3×3×3 k-mesh, spin-polarised, light settings): 5 s each on 4 vCPUs (AMD EPYC).", "r²SCAN+U relaxation, 8 runs (spin-polarised): from 9 s (10 atoms, 98 k-points, 6 steps) to 2.0 min (40 atoms, 256 k-points, 2 steps) on 16 vCPUs (AMD EPYC), summing to 7.7 min.", "r²SCAN+U single point (10 atoms, 320 k-points, light settings): 11 s on 4 vCPUs (AMD EPYC).", "r²SCAN+U single point (10 atoms, 320 k-points, light settings): 17 s on 16 vCPUs (AMD EPYC).", "r²SCAN+U single point with band energies, 2 runs (40 atoms, 256 k-points, spin-polarised): 78 s (bands at 65 k-points) and 80 s (bands at 75 k-points) on 16 vCPUs.", "Together these used 4.4 vCPU-hours."]}}